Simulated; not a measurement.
{"formula": "Ni5Ir4Si4", "space_group": "I4/m", "property": "Mössbauer parameters", "of": {"nucleus": "193Ir"}, "method": {"name": "r²SCAN", "program": "dft", "known_error": "These runs use's own PAW data, which differ from the ground state's."}, "notes": ["Spin–orbit coupling is left out, which can move the gradients at and beside Ir. In our tests it moved some heavy elements' by next to nothing, and Bi's in Bi₂Se₃ by over half."], "values": {"sites": {"Ir": {"isomer_shift_mm_per_s": -0.45, "quadrupole_splitting_mm_per_s": -1.44, "Vzz_1e21_V_per_m2": -8.56, "asymmetry": 0.77, "Vzz_axis": "along c"}}}, "structure": {"cell": {"a": 8.965, "c": 3.87}, "sites": [["Ni", "2a", 0, 0, 0], ["Ni", "8h", 0.327, 0.4114, 0], ["Ir", "8h", 0.113, 0.6225, 0], ["Si", "8h", 0.1225, 0.2298, 0]], "relaxed_in": "r²SCAN", "starting_structure": "a calculated one from the Alexandria database"}, "ground_state": {"method": "r²SCAN", "program": "dft", "energy_above_hull_meV_per_atom": 95, "magnetic_order": "none"}, "notes_on_the_results": {"notes": ["The parameters are for atoms at rest. Velocities are for the γ ray of 73 keV. The splitting has the sign of eQVzz, for the ground level's tabulated quadrupole moment Q of +751 mb (Stone, IAEA, INDC(NDS)-0833, 2021).", "By Löwdin's projections in the DFT code, Ir's d orbitals hold 8.14 electrons, and dxy + dx²−y² − (dxz + dyz)/2 − dz² is −0.03, with z along the axis of Vzz. These counts move charge from anions to cations, so they compare only between sites with like neighbours, and to about 0.03 electron. A positive imbalance makes Vzz more positive, but uneven p orbitals, which aren't counted, often outweigh it.", "The isomer shift is against Ir metal, from the density at the nucleus by a straight line that is fitted to the measured shifts of 7 sites. So few sites make the known error itself unsure, and five of them are complex ions, which we calculated in salts of our own choice."]}, "run_times": {"this_property": ["r²SCAN single point with electric field gradients (13 atoms, 1,296 k-points): 2.4 min on 4 vCPUs (Intel Xeon).", "r²SCAN single point with electric field gradients on a coarser k-mesh as a check (13 atoms, 648 k-points): 97 s on 4 vCPUs (Intel Xeon).", "r²SCAN single point (13 atoms, 648 k-points): 21 s on 16 vCPUs (Intel Xeon).", "Together these used 22 vCPU-minutes."]}}